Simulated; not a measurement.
{"subject": "A step of wet etching: the Si–N bond of Si(NHSiH₃)(NH₂)₂–NHSiH₃, attacked in water by HF with HCl, with 3 further water molecules", "context": "The cluster is a free molecule that stands for one site of silicon nitride, with no lattice to hold it. The etchant is met in HF–HCl cleans. Clusters and etchants are crossed systematically, so this needn't be a workable etch, and one step's rate isn't a film's etch rate.", "cluster_smiles": "N[Si:1](N)(N[SiH3])[NH:2][SiH3]", "etchant_smiles": "[FH:3].Cl", "numbered_atoms": "1 is the centre, 2 leaves it, and 3 or an atom like it attacks. Protons on N, O, S and halogens are free to move, so the names are of the starting forms.", "total_charge": 0, "method": {"search": "A learned potential (OrbMol-v2), with a correction for the solvent that we fitted to DFT, searched at random for the complexes, intermediates and saddles, with protons passing directly or by way of the other molecules. It kept only paths on which the named etchant breaks the named bond, though a water may bind the centre too, and which leave the cluster's other bonds whole. So an attack by another of the molecules, on another bond or on a capping group may be faster. Most of that search ran on a quicker network that we taught to copy the potential, which then refined the lowest. All structures are closed shells, so no path by way of radicals, or of the solid's own electrons and holes, was searched.", "structures_and_vibrations": "B3LYP-D4 in PySCF, in a C-PCM continuum of water with SMD's radii (but at least 2 Å for metals), then converged the lowest candidates, followed each saddle downhill to both its ends by relaxations in short steps, and gave the vibrations, by differences of its forces. Its basis is def2-SVP on H to F, and def2-TZVP on heavier atoms without the main groups' f functions, with diffuse functions on N, chalcogens and halogens. Every structure, vibration and energy here is from DFT or beyond. ", "energies": "Final energies are single points by PySCF, in the def2-TZVPD basis with density fitting, in SMD's continuum of water at 25 °C, with SMD18's radii for Br and I and at least 2 Å for each metal. Elements past Kr have def2's scalar-relativistic core potentials, and there is no other relativity, no spin–orbit coupling and no counterpoise correction. The second continuum is C-PCM, with 1.2 times the van der Waals radii (1.32 Å for H, and at least 2.4 Å for metals) and no surface tensions. The values in a vacuum are on the same structures. There most ions with two or more negative charges don't bind their last electrons, which only the basis holds in. CCSD(T) is a composite estimate of its basis limit in a vacuum, with ωB97M-V's solvation energy added: Hartree–Fock in quadruple zeta, MP2's correlation extrapolated from triple and quadruple zeta (both by PySCF), and Psi4's DLPNO-CCSD(T) less its local MP2 in triple zeta, with its normal cut-offs, but for a tight one on pairs and looser ones on triples. The bases are jun-cc-pV(n+d)Z for H, B to F and Al to Cl, cc-pwCVnZ for the d block, and aug-cc-pwCVnZ less its highest diffuse shell for the heavier p block, with core potentials from Cu on. The d block's outer cores and the heavier p block's d shells are correlated, and other cores are frozen. On 14 small reactions of ours, the local approximation was 0.014 eV (0.6% of their mean size) from canonical CCSD(T) on average, and at most 0.04 eV (3%), and bound every complex a little too weakly.", "charges_and_bond_orders": "Charges, Wiberg's bond orders (both in intrinsic atomic orbitals) and frontier levels are ωB97M-V's in SMD. Atoms are numbered by their lines in that point's own structure, and angles are in degrees.", "free_energies": "A free energy adds to each method's energy the zero-point and thermal terms of a rigid rotor and harmonic oscillator, with Grimme's free-rotor entropy for soft modes, at 1 mol/L. Each state is the lowest arrangement that was found for it, with no symmetry number or entropy of conformers, so values are for one bond. Changes of conformer and of hydrogen bonds, the moves of protons away from an intermediate's centre or within the reactants' and products' complexes, and a metal's uptake of water are all taken to be fast.", "barriers_and_rates": "The barrier is the largest rise in free energy along the path, from the separate reactants, their complex, or any intermediate that is reached before that rise's top. B3LYP-D4, with estimated thermal terms, judges which minima off the path are so reached. But where such a minimum seemed deep enough to raise the barrier, and its way in lay within about 30 kJ/mol of that top, ωB97M-V at 25 °C settles it for all methods. Every method's barrier is along the path that is lowest by ωB97M-V, which needn't be its own lowest. Rates are Eyring's, with no tunnelling or recrossing. The continuum is that of pure water at 25 °C at every temperature, which is a rough stand-in for a hot or concentrated bath, and its own entropy is counted in the energy. Bringing molecules together costs a gas's entropy here, so a barrier from the separate reactants probably grows too fast with temperature, by roughly 15 kJ/mol in 100 K, and these rates give no reliable activation energy."}, "known_errors": "These calculations missed their check against measurements, in every method. On 31 measured rates of molecules in water, ωB97M-V's barriers are 13 kJ/mol (17%) off on average, which is over a hundredfold in rate. It orders 49 of 53 clearly different pairs of molecules' rates rightly, but its differences are about as far off as the measured ones are large. Against 19 etch rates of Si, Ge and their compounds, each taken as one site's barrier, it's 27 kJ/mol (30%) off, and orders only 16 of 21 clear pairs rightly, so it doesn't predict selectivities. Its 22 activation energies are 30 kJ/mol (51%) too low on average. No molecule tested an oxidation, fluoride's attack on Si, or any bond of Si or Ge but Si–O, and nothing tested HfO₂, ZrO₂, a low-k film or any III–V compound but AlN. For Si–N bonds, ωB97M-V's barriers are 38 kJ/mol (40%) too low on average against six etch rates of silicon nitride, and they wrongly make it faster than silica in dilute HF. In our own tests, three new searches in place of the one, with an earlier and less thorough way of following them up, moved 102 barriers by 4 kJ/mol (6%) on average, 13 of them by over 10, and by at most 26. Converging and vibrating the structures again in a triple-zeta basis on every atom moved 21 smaller cases' barriers by 1.2 kJ/mol (1.4%) on average, and by at most 4. The forces leave out the grid's response. Adding it, on a finer grid, moved 34 structures' free energies by 0.3 kJ/mol on average (0.4% of a typical barrier), and by at most 3.", "separate_reactants": {"about": "The zero of every level is the cluster alone at 1 mol/L, and the etchant together with its waters at 1 mol/L, each in the continuum. That leaves out the coming together of Cl⁻, H₃O⁺ and HF from a dilute bath, whose free energy is +45 kJ/mol by ωB97M-V at 1 mol/L, from three waters round each.", "cluster": {"centre": "Si2", "centre's_charge": 1.74, "centre's_neighbours": [{"atoms": "Si2–N6", "group": "NH(Si), which leaves", "length_ang": 1.727, "bond_order": 0.76, "charge": -1.2, "hydrogen_bonds_accepted": 0}, {"atoms": "Si2–N1", "group": "NH₂", "length_ang": 1.717, "bond_order": 0.82, "charge": -1.05, "hydrogen_bonds_accepted": 0, "angle_from_the_leaving_atom": 105}, {"atoms": "Si2–N3", "group": "NH₂", "length_ang": 1.723, "bond_order": 0.78, "charge": -1.05, "hydrogen_bonds_accepted": 0, "angle_from_the_leaving_atom": 103}, {"atoms": "Si2–N4", "group": "NH(Si)", "length_ang": 1.727, "bond_order": 0.76, "charge": -1.2, "hydrogen_bonds_accepted": 0, "angle_from_the_leaving_atom": 118}], "highest_filled_eV": -9.36, "lowest_empty_eV": 0.837}, "etchant_with_its_waters": {"molecules": "Cl⁻ + HF + H₃O⁺ + 2 H₂O", "highest_filled_eV": -9.801, "imaginary_modes_counted_as_real_per_cm": ["38i"]}}, "mechanism": "associative: the centre takes a new group, and the bond breaks afterwards", "lowest_path_found": [{"point": "the reactants' complex", "molecules": "Si₃H₁₃N₄⁺ + HF + Cl⁻ + 3 H₂O", "free_energy_at_25_C_kJ_per_mol": {"ωB97M-V": -34.5, "PBE0-D3(BJ)": -39.4, "r²SCAN-D4": -34.7, "LC-ωPBE-D3(BJ)": -35.0, "ωB97M-V in C-PCM": -38.3}, "energy_without_thermal_terms_by_ωB97M-V_kJ_per_mol": -105.8, "centre": "Si2", "centre's_charge": 1.78, "centre's_neighbours": [{"atoms": "Si2–N6", "group": "NH(Si), which leaves", "length_ang": 1.695, "bond_order": 0.84, "charge": -1.19, "hydrogen_bonds_accepted": 0}, {"atoms": "Si2–N1", "group": "NH₃", "length_ang": 1.831, "bond_order": 0.57, "charge": -0.8, "hydrogen_bonds_accepted": 0, "angle_from_the_leaving_atom": 108}, {"atoms": "Si2–N3", "group": "NH₂", "length_ang": 1.714, "bond_order": 0.81, "charge": -1.01, "hydrogen_bonds_accepted": 1, "angle_from_the_leaving_atom": 114}, {"atoms": "Si2–N4", "group": "NH(Si)", "length_ang": 1.702, "bond_order": 0.82, "charge": -1.19, "hydrogen_bonds_accepted": 0, "angle_from_the_leaving_atom": 110}]}, {"point": "saddle 1", "what": "Between the two ends of its descents, Si2–F8 forms.", "unstable_mode_per_cm": "76i", "that_mode_mostly_changes": ["Si2–F8"], "free_energy_at_25_C_kJ_per_mol": {"ωB97M-V": -19.1, "PBE0-D3(BJ)": -12.1, "r²SCAN-D4": -13.4, "LC-ωPBE-D3(BJ)": -17.3, "ωB97M-V in C-PCM": -11.9}, "energy_without_thermal_terms_by_ωB97M-V_kJ_per_mol": -99.9, "centre": "Si2", "centre's_charge": 1.78, "centre's_neighbours": [{"atoms": "Si2–N6", "group": "NH(Si), which leaves", "length_ang": 1.695, "bond_order": 0.85, "charge": -1.2, "hydrogen_bonds_accepted": 0}, {"atoms": "Si2–N1", "group": "NH₃", "length_ang": 1.831, "bond_order": 0.57, "charge": -0.78, "hydrogen_bonds_accepted": 0, "angle_from_the_leaving_atom": 106}, {"atoms": "Si2–N3", "group": "NH₃", "length_ang": 1.825, "bond_order": 0.6, "charge": -0.78, "hydrogen_bonds_accepted": 0, "angle_from_the_leaving_atom": 103}, {"atoms": "Si2–N4", "group": "NH(Si)", "length_ang": 1.677, "bond_order": 0.92, "charge": -1.15, "hydrogen_bonds_accepted": 0, "angle_from_the_leaving_atom": 111}, {"atoms": "Si2–F8", "group": "F", "length_ang": 2.546, "bond_order": 0.09, "charge": -0.69, "hydrogen_bonds_accepted": 2, "angle_from_the_leaving_atom": 175}]}, {"point": "intermediate 1", "what": "an adduct", "molecules": "Si₃H₁₄N₄F⁺ + Cl⁻ + 3 H₂O", "free_energy_at_25_C_kJ_per_mol": {"ωB97M-V": -114.0, "PBE0-D3(BJ)": -104.7, "r²SCAN-D4": -106.5, "LC-ωPBE-D3(BJ)": -111.0, "ωB97M-V in C-PCM": -115.7}, "energy_without_thermal_terms_by_ωB97M-V_kJ_per_mol": -197.6, "centre": "Si2", "centre's_charge": 1.78, "centre's_neighbours": [{"atoms": "Si2–N6", "group": "NH(Si), which leaves", "length_ang": 1.721, "bond_order": 0.8, "charge": -1.17, "hydrogen_bonds_accepted": 0}, {"atoms": "Si2–N1", "group": "NH₃", "length_ang": 1.95, "bond_order": 0.47, "charge": -0.78, "hydrogen_bonds_accepted": 0, "angle_from_the_leaving_atom": 91}, {"atoms": "Si2–N3", "group": "NH₃", "length_ang": 1.868, "bond_order": 0.53, "charge": -0.79, "hydrogen_bonds_accepted": 0, "angle_from_the_leaving_atom": 115}, {"atoms": "Si2–N4", "group": "NH(Si)", "length_ang": 1.72, "bond_order": 0.81, "charge": -1.17, "hydrogen_bonds_accepted": 0, "angle_from_the_leaving_atom": 129}, {"atoms": "Si2–F8", "group": "F", "length_ang": 1.724, "bond_order": 0.46, "charge": -0.62, "hydrogen_bonds_accepted": 0, "angle_from_the_leaving_atom": 90}]}, {"point": "saddle 2", "what": "Between the two ends of its descents, Si2–O10 forms.", "unstable_mode_per_cm": "74i", "that_mode_mostly_changes": ["Si2–O10"], "free_energy_at_25_C_kJ_per_mol": {"ωB97M-V": -69.3, "PBE0-D3(BJ)": -54.5, "r²SCAN-D4": -59.8, "LC-ωPBE-D3(BJ)": -63.8, "ωB97M-V in C-PCM": -71.2}, "energy_without_thermal_terms_by_ωB97M-V_kJ_per_mol": -159.0, "centre": "Si2", "centre's_charge": 1.76, "centre's_neighbours": [{"atoms": "Si2–N6", "group": "NH(Si), which leaves", "length_ang": 1.752, "bond_order": 0.73, "charge": -1.17, "hydrogen_bonds_accepted": 0}, {"atoms": "Si2–N1", "group": "NH₃", "length_ang": 1.948, "bond_order": 0.47, "charge": -0.76, "hydrogen_bonds_accepted": 0, "angle_from_the_leaving_atom": 90}, {"atoms": "Si2–N3", "group": "NH₃", "length_ang": 1.938, "bond_order": 0.49, "charge": -0.75, "hydrogen_bonds_accepted": 0, "angle_from_the_leaving_atom": 163}, {"atoms": "Si2–N4", "group": "NH(Si)", "length_ang": 1.741, "bond_order": 0.73, "charge": -1.19, "hydrogen_bonds_accepted": 0, "angle_from_the_leaving_atom": 103}, {"atoms": "Si2–F8", "group": "F", "length_ang": 1.686, "bond_order": 0.52, "charge": -0.61, "hydrogen_bonds_accepted": 0, "angle_from_the_leaving_atom": 92}, {"atoms": "Si2–O10", "group": "OH₂", "length_ang": 2.502, "bond_order": 0.15, "charge": -0.77, "hydrogen_bonds_accepted": 0, "angle_from_the_leaving_atom": 89}]}, {"point": "intermediate 2", "what": "an adduct", "molecules": "Si₃H₁₆N₄OF⁺ + Cl⁻ + 2 H₂O", "free_energy_at_25_C_kJ_per_mol": {"ωB97M-V": -71.0, "PBE0-D3(BJ)": -63.2, "r²SCAN-D4": -67.3, "LC-ωPBE-D3(BJ)": -71.9, "ωB97M-V in C-PCM": -75.7}, "energy_without_thermal_terms_by_ωB97M-V_kJ_per_mol": -169.7, "centre": "Si2", "centre's_charge": 1.75, "centre's_neighbours": [{"atoms": "Si2–N6", "group": "NH(Si), which leaves", "length_ang": 1.814, "bond_order": 0.65, "charge": -1.15, "hydrogen_bonds_accepted": 1}, {"atoms": "Si2–N1", "group": "NH₃", "length_ang": 1.974, "bond_order": 0.46, "charge": -0.75, "hydrogen_bonds_accepted": 0, "angle_from_the_leaving_atom": 88}, {"atoms": "Si2–N3", "group": "NH₃", "length_ang": 1.993, "bond_order": 0.44, "charge": -0.75, "hydrogen_bonds_accepted": 0, "angle_from_the_leaving_atom": 174}, {"atoms": "Si2–N4", "group": "NH(Si)", "length_ang": 1.785, "bond_order": 0.65, "charge": -1.18, "hydrogen_bonds_accepted": 0, "angle_from_the_leaving_atom": 95}, {"atoms": "Si2–F8", "group": "F", "length_ang": 1.699, "bond_order": 0.51, "charge": -0.64, "hydrogen_bonds_accepted": 0, "angle_from_the_leaving_atom": 97}, {"atoms": "Si2–O10", "group": "OH₂", "length_ang": 1.9, "bond_order": 0.4, "charge": -0.71, "hydrogen_bonds_accepted": 0, "angle_from_the_leaving_atom": 93}]}, {"point": "saddle 3", "what": "Between the two ends of its descents, H21 moves from O11 to N6 and H31 moves from O10 to O11.", "unstable_mode_per_cm": "1265i", "that_mode_mostly_changes": ["N6–H21", "O11–H21"], "free_energy_at_25_C_kJ_per_mol": {"ωB97M-V": -57.6, "PBE0-D3(BJ)": -60.0, "r²SCAN-D4": -68.8, "LC-ωPBE-D3(BJ)": -66.0, "ωB97M-V in C-PCM": -63.0}, "energy_without_thermal_terms_by_ωB97M-V_kJ_per_mol": -142.9, "centre": "Si2", "centre's_charge": 1.75, "centre's_neighbours": [{"atoms": "Si2–N6", "group": "NH(Si), which leaves", "length_ang": 1.887, "bond_order": 0.55, "charge": -1.05, "hydrogen_bonds_accepted": 1}, {"atoms": "Si2–N1", "group": "NH₃", "length_ang": 1.979, "bond_order": 0.46, "charge": -0.75, "hydrogen_bonds_accepted": 0, "angle_from_the_leaving_atom": 87}, {"atoms": "Si2–N3", "group": "NH₃", "length_ang": 1.974, "bond_order": 0.46, "charge": -0.75, "hydrogen_bonds_accepted": 0, "angle_from_the_leaving_atom": 174}, {"atoms": "Si2–N4", "group": "NH(Si)", "length_ang": 1.781, "bond_order": 0.65, "charge": -1.18, "hydrogen_bonds_accepted": 0, "angle_from_the_leaving_atom": 94}, {"atoms": "Si2–F8", "group": "F", "length_ang": 1.697, "bond_order": 0.51, "charge": -0.64, "hydrogen_bonds_accepted": 0, "angle_from_the_leaving_atom": 94}, {"atoms": "Si2–O10", "group": "OH₂", "length_ang": 1.826, "bond_order": 0.47, "charge": -0.76, "hydrogen_bonds_accepted": 0, "angle_from_the_leaving_atom": 91}], "other_changing_bonds": [{"atoms": "N6–H21", "length_ang": 1.307, "bond_order": 0.42}, {"atoms": "O10–H31", "length_ang": 1.121, "bond_order": 0.51}, {"atoms": "O11–H21", "length_ang": 1.216, "bond_order": 0.43}, {"atoms": "O11–H31", "length_ang": 1.319, "bond_order": 0.33}]}, {"point": "intermediate 3", "what": "an adduct", "molecules": "Si₃H₁₆N₄OF⁺ + Cl⁻ + 2 H₂O", "free_energy_at_25_C_kJ_per_mol": {"ωB97M-V": -127.9, "PBE0-D3(BJ)": -116.2, "r²SCAN-D4": -119.5, "LC-ωPBE-D3(BJ)": -129.7, "ωB97M-V in C-PCM": -129.6}, "energy_without_thermal_terms_by_ωB97M-V_kJ_per_mol": -224.4, "centre": "Si2", "centre's_charge": 1.77, "centre's_neighbours": [{"atoms": "Si2–N6", "group": "NH₂(Si), which leaves", "length_ang": 1.989, "bond_order": 0.43, "charge": -0.92, "hydrogen_bonds_accepted": 0}, {"atoms": "Si2–N1", "group": "NH₃", "length_ang": 1.99, "bond_order": 0.45, "charge": -0.76, "hydrogen_bonds_accepted": 0, "angle_from_the_leaving_atom": 85}, {"atoms": "Si2–N3", "group": "NH₃", "length_ang": 1.959, "bond_order": 0.46, "charge": -0.75, "hydrogen_bonds_accepted": 0, "angle_from_the_leaving_atom": 172}, {"atoms": "Si2–N4", "group": "NH(Si)", "length_ang": 1.781, "bond_order": 0.65, "charge": -1.18, "hydrogen_bonds_accepted": 0, "angle_from_the_leaving_atom": 93}, {"atoms": "Si2–F8", "group": "F", "length_ang": 1.707, "bond_order": 0.5, "charge": -0.65, "hydrogen_bonds_accepted": 0, "angle_from_the_leaving_atom": 87}, {"atoms": "Si2–O10", "group": "OH", "length_ang": 1.717, "bond_order": 0.6, "charge": -0.9, "hydrogen_bonds_accepted": 1, "angle_from_the_leaving_atom": 91}]}, {"point": "saddle 4", "what": "Between the two ends of its descents, Si2–N6 breaks.", "unstable_mode_per_cm": "54i", "that_mode_mostly_changes": ["Si2–N6"], "free_energy_at_25_C_kJ_per_mol": {"ωB97M-V": -119.5, "PBE0-D3(BJ)": -105.7, "r²SCAN-D4": -112.7, "LC-ωPBE-D3(BJ)": -114.8, "ωB97M-V in C-PCM": -123.4}, "energy_without_thermal_terms_by_ωB97M-V_kJ_per_mol": -190.3, "centre": "Si2", "centre's_charge": 1.86, "centre's_neighbours": [{"atoms": "Si2–N6", "group": "NH₂(Si), which leaves", "length_ang": 3.352, "bond_order": 0, "charge": -1.04, "hydrogen_bonds_accepted": 0}, {"atoms": "Si2–N1", "group": "NH₃", "length_ang": 1.928, "bond_order": 0.48, "charge": -0.76, "hydrogen_bonds_accepted": 0, "angle_from_the_leaving_atom": 68}, {"atoms": "Si2–N3", "group": "NH₃", "length_ang": 1.943, "bond_order": 0.46, "charge": -0.76, "hydrogen_bonds_accepted": 0, "angle_from_the_leaving_atom": 92}, {"atoms": "Si2–N4", "group": "NH(Si)", "length_ang": 1.714, "bond_order": 0.76, "charge": -1.21, "hydrogen_bonds_accepted": 0, "angle_from_the_leaving_atom": 169}, {"atoms": "Si2–F8", "group": "F", "length_ang": 1.653, "bond_order": 0.58, "charge": -0.59, "hydrogen_bonds_accepted": 0, "angle_from_the_leaving_atom": 71}, {"atoms": "Si2–O10", "group": "OH", "length_ang": 1.664, "bond_order": 0.72, "charge": -0.89, "hydrogen_bonds_accepted": 1, "angle_from_the_leaving_atom": 72}]}, {"point": "the products' complex", "molecules": "Si₂H₁₁N₃OF⁺ + SiH₅N + Cl⁻ + 2 H₂O", "free_energy_at_25_C_kJ_per_mol": {"ωB97M-V": -132.5, "PBE0-D3(BJ)": -122.7, "r²SCAN-D4": -126.5, "LC-ωPBE-D3(BJ)": -130.5, "ωB97M-V in C-PCM": -136.5}, "energy_without_thermal_terms_by_ωB97M-V_kJ_per_mol": -218.5, "centre": "Si2", "centre's_charge": 1.83, "centre's_neighbours": [{"atoms": "Si2–N6", "group": "NH₂(Si), which leaves", "length_ang": 3.915, "bond_order": 0, "charge": -1.02, "hydrogen_bonds_accepted": 1}, {"atoms": "Si2–N1", "group": "NH₃", "length_ang": 1.925, "bond_order": 0.47, "charge": -0.78, "hydrogen_bonds_accepted": 0}, {"atoms": "Si2–N3", "group": "NH₃", "length_ang": 1.857, "bond_order": 0.54, "charge": -0.8, "hydrogen_bonds_accepted": 0}, {"atoms": "Si2–N4", "group": "NH(Si)", "length_ang": 1.716, "bond_order": 0.8, "charge": -1.18, "hydrogen_bonds_accepted": 0}, {"atoms": "Si2–F8", "group": "F", "length_ang": 1.713, "bond_order": 0.49, "charge": -0.63, "hydrogen_bonds_accepted": 0}, {"atoms": "Si2–O10", "group": "OH", "length_ang": 1.664, "bond_order": 0.74, "charge": -0.9, "hydrogen_bonds_accepted": 0}]}], "another_path": {"mechanism": "associative: the centre takes a new group, and the bond breaks afterwards", "points": ["the reactants' complex", {"point": "saddle 5", "what": "Between the two ends of its descents, Si2–O10 forms.", "unstable_mode_per_cm": "96i", "that_mode_mostly_changes": ["Si2–O10"], "free_energy_at_25_C_kJ_per_mol": {"ωB97M-V": -12.2, "PBE0-D3(BJ)": -7.8, "r²SCAN-D4": -5.7, "LC-ωPBE-D3(BJ)": -14.7, "ωB97M-V in C-PCM": -17.2}, "energy_without_thermal_terms_by_ωB97M-V_kJ_per_mol": -94.2, "centre": "Si2", "centre's_charge": 1.75, "centre's_neighbours": [{"atoms": "Si2–N6", "group": "NH(Si), which leaves", "length_ang": 1.691, "bond_order": 0.88, "charge": -1.16, "hydrogen_bonds_accepted": 0}, {"atoms": "Si2–N1", "group": "NH₃", "length_ang": 1.812, "bond_order": 0.63, "charge": -0.8, "hydrogen_bonds_accepted": 0, "angle_from_the_leaving_atom": 123}, {"atoms": "Si2–N3", "group": "NH₃", "length_ang": 1.861, "bond_order": 0.55, "charge": -0.79, "hydrogen_bonds_accepted": 0, "angle_from_the_leaving_atom": 98}, {"atoms": "Si2–N4", "group": "NH(Si)", "length_ang": 1.691, "bond_order": 0.84, "charge": -1.18, "hydrogen_bonds_accepted": 0, "angle_from_the_leaving_atom": 120}, {"atoms": "Si2–O10", "group": "OH₂", "length_ang": 2.415, "bond_order": 0.16, "charge": -0.74, "hydrogen_bonds_accepted": 0, "angle_from_the_leaving_atom": 79}], "other_imaginary_modes_counted_as_real_per_cm": ["7i"]}, {"point": "intermediate 4", "what": "an adduct", "molecules": "Si₃H₁₆N₄O²⁺ + F⁻ + Cl⁻ + 2 H₂O", "free_energy_at_25_C_kJ_per_mol": {"ωB97M-V": -29.9, "PBE0-D3(BJ)": -26.7, "r²SCAN-D4": -29.6, "LC-ωPBE-D3(BJ)": -34.4, "ωB97M-V in C-PCM": -33.8}, "energy_without_thermal_terms_by_ωB97M-V_kJ_per_mol": -122.3, "centre": "Si2", "centre's_charge": 1.73, "centre's_neighbours": [{"atoms": "Si2–N6", "group": "NH(Si), which leaves", "length_ang": 1.718, "bond_order": 0.81, "charge": -1.17, "hydrogen_bonds_accepted": 0}, {"atoms": "Si2–N1", "group": "NH₃", "length_ang": 1.859, "bond_order": 0.56, "charge": -0.8, "hydrogen_bonds_accepted": 0, "angle_from_the_leaving_atom": 119}, {"atoms": "Si2–N3", "group": "NH₃", "length_ang": 1.944, "bond_order": 0.48, "charge": -0.77, "hydrogen_bonds_accepted": 0, "angle_from_the_leaving_atom": 91}, {"atoms": "Si2–N4", "group": "NH(Si)", "length_ang": 1.71, "bond_order": 0.83, "charge": -1.17, "hydrogen_bonds_accepted": 0, "angle_from_the_leaving_atom": 125}, {"atoms": "Si2–O10", "group": "OH₂", "length_ang": 1.889, "bond_order": 0.42, "charge": -0.71, "hydrogen_bonds_accepted": 0, "angle_from_the_leaving_atom": 89}]}, {"point": "saddle 6", "what": "Between the two ends of its descents, H26 moves from O11 to F8 and H27 moves from O10 to O11.", "unstable_mode_per_cm": "568i", "that_mode_mostly_changes": ["O11–H27", "O10–H27"], "free_energy_at_25_C_kJ_per_mol": {"ωB97M-V": -35.2, "PBE0-D3(BJ)": -38.9, "r²SCAN-D4": -41.2, "LC-ωPBE-D3(BJ)": -43.5, "ωB97M-V in C-PCM": -35.8}, "energy_without_thermal_terms_by_ωB97M-V_kJ_per_mol": -114.4, "note": "By ωB97M-V, with the thermal terms, it lies under a neighbouring minimum, and so is no barrier from that side.", "centre": "Si2", "centre's_charge": 1.73, "centre's_neighbours": [{"atoms": "Si2–N6", "group": "NH(Si), which leaves", "length_ang": 1.718, "bond_order": 0.82, "charge": -1.17, "hydrogen_bonds_accepted": 0}, {"atoms": "Si2–N1", "group": "NH₃", "length_ang": 1.853, "bond_order": 0.56, "charge": -0.8, "hydrogen_bonds_accepted": 0, "angle_from_the_leaving_atom": 118}, {"atoms": "Si2–N3", "group": "NH₃", "length_ang": 2.012, "bond_order": 0.43, "charge": -0.77, "hydrogen_bonds_accepted": 0, "angle_from_the_leaving_atom": 89}, {"atoms": "Si2–N4", "group": "NH(Si)", "length_ang": 1.718, "bond_order": 0.81, "charge": -1.18, "hydrogen_bonds_accepted": 0, "angle_from_the_leaving_atom": 128}, {"atoms": "Si2–O10", "group": "OH₂", "length_ang": 1.812, "bond_order": 0.49, "charge": -0.76, "hydrogen_bonds_accepted": 0, "angle_from_the_leaving_atom": 90}], "other_changing_bonds": [{"atoms": "F8–H26", "length_ang": 1.369, "bond_order": 0.24}, {"atoms": "O10–H27", "length_ang": 1.164, "bond_order": 0.46}, {"atoms": "O11–H26", "length_ang": 1.057, "bond_order": 0.6}, {"atoms": "O11–H27", "length_ang": 1.259, "bond_order": 0.38}]}, {"point": "intermediate 5", "what": "an adduct", "molecules": "Si₃H₁₅N₄O⁺ + HF + Cl⁻ + 2 H₂O", "free_energy_at_25_C_kJ_per_mol": {"ωB97M-V": -69.9, "PBE0-D3(BJ)": -67.7, "r²SCAN-D4": -67.7, "LC-ωPBE-D3(BJ)": -71.4, "ωB97M-V in C-PCM": -74.9}, "energy_without_thermal_terms_by_ωB97M-V_kJ_per_mol": -154.3, "centre": "Si2", "centre's_charge": 1.74, "centre's_neighbours": [{"atoms": "Si2–N6", "group": "NH(Si), which leaves", "length_ang": 1.735, "bond_order": 0.75, "charge": -1.2, "hydrogen_bonds_accepted": 0}, {"atoms": "Si2–N1", "group": "NH₃", "length_ang": 1.988, "bond_order": 0.44, "charge": -0.76, "hydrogen_bonds_accepted": 0, "angle_from_the_leaving_atom": 91}, {"atoms": "Si2–N3", "group": "NH₃", "length_ang": 1.998, "bond_order": 0.42, "charge": -0.76, "hydrogen_bonds_accepted": 0, "angle_from_the_leaving_atom": 91}, {"atoms": "Si2–N4", "group": "NH(Si)", "length_ang": 1.729, "bond_order": 0.79, "charge": -1.18, "hydrogen_bonds_accepted": 0, "angle_from_the_leaving_atom": 121}, {"atoms": "Si2–O11", "group": "OH", "length_ang": 1.669, "bond_order": 0.71, "charge": -0.9, "hydrogen_bonds_accepted": 1, "angle_from_the_leaving_atom": 117}]}, {"point": "saddle 7", "what": "Between the two ends of its descents, H26 moves from F8 to O10 and H27 moves from O10 to N6.", "unstable_mode_per_cm": "990i", "that_mode_mostly_changes": ["N6–H27", "O10–H27"], "free_energy_at_25_C_kJ_per_mol": {"ωB97M-V": -38.2, "PBE0-D3(BJ)": -44.5, "r²SCAN-D4": -46.5, "LC-ωPBE-D3(BJ)": -47.9, "ωB97M-V in C-PCM": -34.1}, "energy_without_thermal_terms_by_ωB97M-V_kJ_per_mol": -118.8, "centre": "Si2", "centre's_charge": 1.74, "centre's_neighbours": [{"atoms": "Si2–N6", "group": "NH(Si), which leaves", "length_ang": 1.799, "bond_order": 0.63, "charge": -1.09, "hydrogen_bonds_accepted": 1}, {"atoms": "Si2–N1", "group": "NH₃", "length_ang": 1.998, "bond_order": 0.44, "charge": -0.76, "hydrogen_bonds_accepted": 0, "angle_from_the_leaving_atom": 91}, {"atoms": "Si2–N3", "group": "NH₃", "length_ang": 1.962, "bond_order": 0.46, "charge": -0.76, "hydrogen_bonds_accepted": 0, "angle_from_the_leaving_atom": 92}, {"atoms": "Si2–N4", "group": "NH(Si)", "length_ang": 1.724, "bond_order": 0.81, "charge": -1.17, "hydrogen_bonds_accepted": 0, "angle_from_the_leaving_atom": 118}, {"atoms": "Si2–O11", "group": "OH", "length_ang": 1.652, "bond_order": 0.76, "charge": -0.92, "hydrogen_bonds_accepted": 0, "angle_from_the_leaving_atom": 113}], "other_changing_bonds": [{"atoms": "N6–H27", "length_ang": 1.352, "bond_order": 0.37}, {"atoms": "F8–H26", "length_ang": 1.284, "bond_order": 0.29}, {"atoms": "O10–H26", "length_ang": 1.099, "bond_order": 0.54}, {"atoms": "O10–H27", "length_ang": 1.179, "bond_order": 0.46}]}, {"point": "intermediate 6", "what": "an adduct", "molecules": "Si₃H₁₆N₄O²⁺ + F⁻ + Cl⁻ + 2 H₂O", "free_energy_at_25_C_kJ_per_mol": {"PBE0-D3(BJ)": -55.8, "r²SCAN-D4": -54.7, "LC-ωPBE-D3(BJ)": -63.4, "ωB97M-V in C-PCM": -55.9}, "energy_without_thermal_terms_by_ωB97M-V_kJ_per_mol": -145.4, "note": "It's the same molecule as intermediate 7, but for its conformer and any protons away from the centre, with a like group named as the one that leaves. So no saddle need be crossed between them.", "centre": "Si2", "centre's_charge": 1.75, "centre's_neighbours": [{"atoms": "Si2–N6", "group": "NH₂(Si), which leaves", "length_ang": 1.847, "bond_order": 0.55, "charge": -0.98, "hydrogen_bonds_accepted": 0}, {"atoms": "Si2–N1", "group": "NH₃", "length_ang": 1.976, "bond_order": 0.46, "charge": -0.77, "hydrogen_bonds_accepted": 0, "angle_from_the_leaving_atom": 89}, {"atoms": "Si2–N3", "group": "NH₃", "length_ang": 1.957, "bond_order": 0.47, "charge": -0.77, "hydrogen_bonds_accepted": 0, "angle_from_the_leaving_atom": 89}, {"atoms": "Si2–N4", "group": "NH(Si)", "length_ang": 1.719, "bond_order": 0.81, "charge": -1.17, "hydrogen_bonds_accepted": 0, "angle_from_the_leaving_atom": 115}, {"atoms": "Si2–O11", "group": "OH", "length_ang": 1.635, "bond_order": 0.81, "charge": -0.94, "hydrogen_bonds_accepted": 0, "angle_from_the_leaving_atom": 115}]}, {"point": "saddle 8", "what": "Between the two ends of its descents, Si2–F8 forms.", "unstable_mode_per_cm": "93i", "that_mode_mostly_changes": ["Si2–F8"], "free_energy_at_25_C_kJ_per_mol": {"ωB97M-V": -39.1, "PBE0-D3(BJ)": -31.0, "r²SCAN-D4": -34.7, "LC-ωPBE-D3(BJ)": -41.7, "ωB97M-V in C-PCM": -43.3}, "energy_without_thermal_terms_by_ωB97M-V_kJ_per_mol": -134.5, "centre": "Si2", "centre's_charge": 1.75, "centre's_neighbours": [{"atoms": "Si2–N6", "group": "NH₂(Si), which leaves", "length_ang": 1.897, "bond_order": 0.52, "charge": -0.94, "hydrogen_bonds_accepted": 0}, {"atoms": "Si2–N1", "group": "NH₃", "length_ang": 1.935, "bond_order": 0.51, "charge": -0.77, "hydrogen_bonds_accepted": 0, "angle_from_the_leaving_atom": 86}, {"atoms": "Si2–N3", "group": "NH₃", "length_ang": 1.914, "bond_order": 0.51, "charge": -0.76, "hydrogen_bonds_accepted": 0, "angle_from_the_leaving_atom": 139}, {"atoms": "Si2–N4", "group": "NH(Si)", "length_ang": 1.71, "bond_order": 0.81, "charge": -1.18, "hydrogen_bonds_accepted": 0, "angle_from_the_leaving_atom": 111}, {"atoms": "Si2–F8", "group": "F", "length_ang": 2.696, "bond_order": 0.08, "charge": -0.7, "hydrogen_bonds_accepted": 2, "angle_from_the_leaving_atom": 69}, {"atoms": "Si2–O10", "group": "OH", "length_ang": 1.684, "bond_order": 0.67, "charge": -0.91, "hydrogen_bonds_accepted": 0, "angle_from_the_leaving_atom": 91}]}, "intermediate 3", "saddle 4", "the products' complex"]}, "other_minima": [{"point": "intermediate 7", "what": "an adduct", "molecules": "Si₃H₁₆N₄O²⁺ + F⁻ + Cl⁻ + 2 H₂O", "free_energy_at_25_C_kJ_per_mol": {"ωB97M-V": -64.3, "PBE0-D3(BJ)": -63.4, "r²SCAN-D4": -64.3, "LC-ωPBE-D3(BJ)": -71.2, "ωB97M-V in C-PCM": -59.0}, "energy_without_thermal_terms_by_ωB97M-V_kJ_per_mol": -159.6, "note": "It's the same molecule as intermediate 6, but for its conformer and any protons away from the centre, with a like group named as the one that leaves. So no saddle need be crossed between them.", "centre": "Si2", "centre's_charge": 1.75, "centre's_neighbours": [{"atoms": "Si2–N6", "group": "NH(Si), which leaves", "length_ang": 1.715, "bond_order": 0.83, "charge": -1.17, "hydrogen_bonds_accepted": 0}, {"atoms": "Si2–N1", "group": "NH₃", "length_ang": 1.975, "bond_order": 0.46, "charge": -0.77, "hydrogen_bonds_accepted": 0, "angle_from_the_leaving_atom": 92}, {"atoms": "Si2–N3", "group": "NH₃", "length_ang": 1.954, "bond_order": 0.47, "charge": -0.77, "hydrogen_bonds_accepted": 0, "angle_from_the_leaving_atom": 91}, {"atoms": "Si2–N4", "group": "NH₂(Si)", "length_ang": 1.85, "bond_order": 0.55, "charge": -0.97, "hydrogen_bonds_accepted": 0, "angle_from_the_leaving_atom": 118}, {"atoms": "Si2–O11", "group": "OH", "length_ang": 1.637, "bond_order": 0.79, "charge": -0.92, "hydrogen_bonds_accepted": 0, "angle_from_the_leaving_atom": 128}]}], "net_reaction": {"about": "That bond's reaction with the neutral reagent, between separate molecules in the continuum with no explicit water, each at 1 mol/L but for water, which is pure. Against eight measured equilibria, ωB97M-V's net reactions are 28 kJ/mol (109%) too favourable for the four in which HF replaces a borate's OH, and 6 (47%) off on average for the rest. Against the NBS tables (Wagman et al., J. Phys. Chem. Ref. Data 11, Suppl. 2, 1982), ωB97M-V in SMD hydrates a lone HF 14 kJ/mol (43%) too weakly, and a water 4 kJ/mol (16%) too strongly, which by itself makes the side with HF too high.", "smiles": "F + N[Si](N)(N[SiH3])N[SiH3] >> N[SiH3] + N[Si](N)(F)N[SiH3]", "free_energy_at_25_C_kJ_per_mol": {"ωB97M-V": -82.1, "PBE0-D3(BJ)": -77.0, "r²SCAN-D4": -86.6, "LC-ωPBE-D3(BJ)": -76.7, "CCSD(T)": -80.0, "ωB97M-V in C-PCM": -83.5}, "energy_without_thermal_terms_by_ωB97M-V_kJ_per_mol": -72.4}, "other_saddles_or_held_points": {"about": "These are the structures' own B3LYP-D4 energies, with no thermal terms, above the reactants' complex. None is on the paths above.", "list": [{"between": ["intermediate 7", "an adduct"], "is_a_saddle": true, "energy_kJ_per_mol": 9.4, "changing_bonds_ang": ["Si–F 2.63"]}, {"between": ["the reactants' complex", "intermediate 5"], "is_a_saddle": true, "energy_kJ_per_mol": 20.0, "changing_bonds_ang": ["Si–O 2.45"]}]}, "starts_in_the_search": 10020, "series": ["Si(NH₂)–NHSiH₃, with NH₂ or NHSiH₃ on the centre, in which what changes is the number of NHSiH₃ groups on the centre", "Si(NHSiH₃)(NH₂)₂–NHSiH₃ with each etchant"], "structures_ang": {"the separate cluster": ["N -2.078 -1.458 -0.126", "Si -0.740 -0.382 -0.084", "N -0.831 1.268 -0.572", "N 0.408 -1.050 -1.188", "Si 1.712 -0.251 -1.990", "N -0.308 -0.267 1.584", "Si 0.581 0.983 2.375", "H -2.837 -1.350 0.543", "H -2.434 -1.792 -1.020", "H -0.946 1.498 -1.558", "H -1.343 1.936 0.000", "H 0.391 -2.064 -1.290", "H 2.580 0.507 -1.050", "H 2.537 -1.284 -2.667", "H 1.243 0.717 -3.017", "H -0.499 -1.092 2.153", "H 1.868 1.288 1.695", "H -0.177 2.261 2.452", "H 0.874 0.532 3.760"], "the reactants' complex": ["N 0.827 1.215 0.527", "Si 0.672 -0.589 0.256", "N -0.921 -0.882 0.815", "N 1.903 -1.361 1.142", "Si 1.808 -2.389 2.541", "N 0.872 -0.877 -1.403", "Si 1.945 -2.001 -2.181", "F -1.398 0.605 -2.889", "Cl -1.172 1.812 2.923", "O -2.543 2.767 0.295", "O -0.371 2.808 -1.479", "O -2.722 0.349 -0.934", "H 0.311 1.511 1.391", "H 1.804 1.508 0.640", "H -1.246 -1.850 0.815", "H -2.121 -0.144 -0.303", "H 2.861 -1.133 0.858", "H 2.902 -3.388 2.470", "H 0.493 -3.070 2.542", "H 1.949 -1.637 3.815", "H 0.214 -0.398 -2.028", "H 1.793 -1.813 -3.643", "H 3.355 -1.750 -1.792", "H 1.631 -3.412 -1.839", "H -1.196 -0.420 1.689", "H -1.171 2.954 -0.927", "H -2.173 2.535 1.185", "H -3.267 3.390 0.459", "H 0.429 1.791 -0.258", "H -0.653 2.136 -2.130", "H -2.795 1.251 -0.525", "H -2.021 0.481 -2.028"], "saddle 1": ["N -1.548 0.279 0.500", "Si 0.230 0.517 0.132", "N 0.861 -1.188 -0.030", "N 0.533 1.610 -1.103", "Si -0.117 1.811 -2.718", "N 0.929 1.034 1.586", "Si 1.394 2.600 2.172", "F -0.953 -0.411 -1.924", "Cl -1.375 -2.669 1.753", "O 0.925 -1.963 -2.796", "O 0.866 -1.229 3.523", "O -2.375 -2.623 -1.373", "H -1.933 1.054 1.054", "H -2.084 0.189 -0.374", "H 0.239 -1.872 0.461", "H 1.785 -1.273 0.412", "H 1.203 2.339 -0.850", "H 0.387 0.864 -3.735", "H -1.586 1.962 -2.773", "H 0.446 3.141 -3.102", "H 0.963 0.300 2.315", "H 2.564 2.449 3.069", "H 1.749 3.452 1.011", "H 0.310 3.275 2.932", "H 0.959 -1.523 -1.016", "H 0.501 -0.958 4.379", "H 0.120 -1.395 -2.684", "H 0.588 -2.865 -2.900", "H -1.709 -0.601 1.044", "H 0.140 -1.729 3.091", "H -1.876 -1.810 -1.621", "H -2.136 -2.762 -0.437"], "intermediate 1": ["N 0.914 -1.313 0.159", "Si 0.129 0.194 -0.799", "N -1.010 0.479 0.654", "N -0.483 -0.850 -2.021", "Si -1.450 -0.393 -3.385", "N 1.623 1.047 -0.737", "Si 1.919 2.658 -1.302", "F -0.631 1.553 -1.539", "Cl 1.791 -0.570 3.273", "O -1.171 -1.493 2.877", "O -1.199 -3.296 0.801", "O 0.358 2.128 2.557", "H 1.694 -1.714 -0.372", "H 1.293 -1.065 1.092", "H -0.598 1.207 1.281", "H -1.915 0.842 0.337", "H -0.259 -1.842 -1.973", "H -2.757 0.196 -2.997", "H -1.715 -1.638 -4.152", "H -0.769 0.568 -4.289", "H 2.429 0.590 -0.316", "H 1.113 3.681 -0.587", "H 1.676 2.822 -2.757", "H 3.355 2.941 -1.040", "H 0.237 -2.081 0.312", "H -1.732 -1.363 3.657", "H -0.256 -1.244 3.154", "H -1.205 -0.324 1.276", "H -1.317 -2.737 1.603", "H -1.959 -3.086 0.238", "H 0.988 2.746 2.155", "H 0.906 1.357 2.840"], "saddle 2": ["N -1.306 1.622 0.029", "Si -0.253 0.335 1.043", "N 0.482 1.854 1.996", "N -1.418 -0.037 2.283", "Si -2.701 -1.178 2.154", "N -0.580 -0.881 -0.176", "Si 0.157 -2.434 -0.306", "F 1.150 -0.463 1.532", "Cl -0.202 2.020 -3.041", "O 1.454 1.356 -0.474", "O 1.456 -0.600 -3.572", "O 3.335 -0.345 -1.575", "H -1.000 1.749 -0.955", "H -1.375 2.562 0.432", "H 0.992 1.538 2.827", "H 3.375 -1.201 -1.122", "H -1.377 0.469 3.168", "H -3.527 -1.060 3.386", "H -3.581 -0.913 0.983", "H -2.253 -2.591 2.045", "H -1.236 -0.665 -0.924", "H -0.617 -3.209 -1.313", "H 0.132 -3.180 0.977", "H 1.573 -2.414 -0.757", "H -0.211 2.538 2.318", "H 0.908 0.215 -3.465", "H 1.059 1.626 -1.333", "H 2.723 -0.497 -2.337", "H -2.271 1.278 -0.020", "H 1.158 2.347 1.403", "H 2.153 0.710 -0.730", "H 1.799 -0.551 -4.478"], "intermediate 2": ["N 0.849 -1.108 -1.624", "Si 0.391 0.486 -0.554", "N 2.188 0.309 0.289", "N 0.012 1.850 0.533", "Si -0.533 1.834 2.158", "N -1.244 0.471 -1.340", "Si -2.226 1.900 -1.312", "F 1.175 1.427 -1.732", "Cl 3.590 -2.582 -0.550", "O -0.139 -0.734 0.801", "O -2.607 -1.413 0.176", "O 1.424 -2.620 1.661", "H 1.723 -1.603 -1.371", "H 0.946 -0.847 -2.611", "H 2.126 0.267 1.311", "H 2.147 -2.722 0.990", "H 0.358 2.753 0.211", "H -0.710 3.245 2.598", "H -1.834 1.137 2.331", "H 0.417 1.194 3.116", "H -2.311 -0.751 -0.512", "H -1.532 3.172 -1.650", "H -2.934 2.088 -0.022", "H -3.275 1.703 -2.354", "H 2.785 -0.485 0.004", "H -2.685 -2.256 -0.297", "H 0.468 -1.475 1.141", "H -1.294 0.005 -2.248", "H 0.107 -1.812 -1.581", "H 2.711 1.162 0.074", "H -1.056 -1.121 0.692", "H 0.965 -3.474 1.672"], "saddle 3": ["N 0.820 -1.140 -1.601", "Si 0.375 0.441 -0.497", "N 2.188 0.315 0.272", "N -0.022 1.830 0.546", "Si -0.548 1.814 2.179", "N -1.329 0.398 -1.306", "Si -2.264 1.895 -1.300", "F 1.054 1.387 -1.732", "Cl 3.587 -2.569 -0.545", "O -0.168 -0.722 0.801", "O -2.415 -1.318 0.154", "O 1.418 -2.641 1.675", "H 1.698 -1.631 -1.350", "H 0.915 -0.876 -2.586", "H 2.155 0.308 1.295", "H 2.140 -2.733 1.004", "H 0.301 2.734 0.209", "H -0.709 3.228 2.619", "H -1.855 1.132 2.368", "H 0.409 1.169 3.124", "H -2.018 -0.500 -0.653", "H -1.485 3.099 -1.666", "H -2.942 2.087 0.000", "H -3.318 1.714 -2.337", "H 2.776 -0.492 -0.002", "H -2.451 -2.175 -0.299", "H 0.433 -1.455 1.133", "H -1.302 0.025 -2.260", "H 0.085 -1.853 -1.558", "H 2.708 1.157 0.011", "H -1.197 -1.131 0.626", "H 0.964 -3.498 1.678"], "intermediate 3": ["N 1.000 -1.170 -1.620", "Si 0.467 0.377 -0.488", "N 2.256 0.349 0.310", "N -0.052 1.802 0.446", "Si -0.528 1.804 2.096", "N -1.229 0.315 -1.526", "Si -2.320 1.741 -1.329", "F 1.103 1.340 -1.746", "Cl 3.803 -2.451 -0.463", "O -0.161 -0.710 0.683", "O -2.758 -1.418 0.963", "O 1.343 -2.901 1.408", "H 1.890 -1.622 -1.342", "H 1.117 -0.899 -2.601", "H 2.184 0.378 1.331", "H 2.153 -2.861 0.844", "H 0.245 2.706 0.084", "H -0.672 3.224 2.522", "H -1.831 1.134 2.343", "H 0.463 1.173 3.016", "H -1.747 -0.534 -1.264", "H -1.593 2.974 -1.674", "H -2.923 1.739 0.012", "H -3.397 1.531 -2.332", "H 2.862 -0.461 0.088", "H -3.198 -0.642 1.341", "H 0.369 -1.504 0.926", "H -1.023 0.197 -2.525", "H 0.296 -1.914 -1.599", "H 2.775 1.187 0.034", "H -1.806 -1.148 0.899", "H 0.913 -3.735 1.164"], "saddle 4": ["N 1.227 0.546 -1.131", "Si 0.340 -1.031 -0.466", "N -1.083 -2.195 0.164", "N 1.563 -2.204 -0.724", "Si 2.608 -2.919 0.452", "N -1.632 1.672 -0.261", "Si -2.754 1.628 -1.562", "F -0.571 -0.917 -1.841", "Cl 2.488 1.702 1.673", "O 0.397 -0.461 1.096", "O -1.858 0.071 2.631", "O 0.503 3.834 0.436", "H 0.538 1.305 -1.194", "H 1.624 0.411 -2.066", "H -1.955 -1.687 0.351", "H 0.920 4.127 -0.388", "H 1.771 -2.435 -1.697", "H 3.313 -4.056 -0.189", "H 1.821 -3.411 1.611", "H 3.628 -1.975 0.983", "H -1.065 2.507 -0.087", "H -3.396 0.291 -1.574", "H -2.032 1.856 -2.840", "H -3.848 2.644 -1.505", "H -1.310 -2.922 -0.522", "H -1.655 0.826 3.202", "H -1.895 1.243 0.626", "H 1.145 3.192 0.819", "H 1.978 0.886 -0.509", "H -0.833 -2.670 1.037", "H 1.045 0.254 1.324", "H -1.020 -0.113 2.151"], "the products' complex": ["N 0.360 -0.376 1.228", "Si 0.061 -0.968 -0.579", "N -1.484 -1.845 -0.037", "N -0.116 0.654 -1.110", "Si -0.416 1.203 -2.727", "N 2.865 1.233 1.040", "Si 3.252 1.784 -0.567", "F -0.234 -1.550 -2.162", "Cl -2.289 1.055 2.607", "O 1.446 -1.873 -0.415", "O -3.579 0.100 -0.090", "O -2.023 -2.091 2.811", "H 1.220 0.217 1.235", "H 0.531 -1.149 1.878", "H -2.304 -1.215 -0.198", "H -2.140 -1.114 2.877", "H -0.048 1.400 -0.421", "H -1.710 0.718 -3.270", "H 0.655 0.813 -3.677", "H -0.468 2.687 -2.668", "H 3.497 0.531 1.432", "H 2.235 2.785 -0.964", "H 3.225 0.620 -1.482", "H 4.593 2.423 -0.682", "H -1.651 -2.695 -0.584", "H -3.234 0.506 0.741", "H 2.740 1.968 1.740", "H -1.290 -2.292 3.413", "H -0.411 0.185 1.632", "H -1.542 -2.097 0.970", "H 1.688 -2.390 -1.198", "H -3.431 0.772 -0.774"], "saddle 5": ["N 0.083 1.757 0.387", "Si 0.619 0.077 -0.030", "N 1.181 0.580 -1.731", "N 2.026 -0.299 0.829", "Si 2.988 -1.743 0.744", "N -0.444 -1.150 -0.500", "Si -1.108 -2.510 0.368", "F -2.315 2.030 -0.582", "Cl 2.400 3.429 -1.009", "O -0.598 -0.301 2.021", "O -3.013 0.833 1.626", "O -1.317 1.344 -2.896", "H 0.746 2.468 -0.007", "H -0.897 1.953 -0.010", "H 0.358 0.830 -2.327", "H -1.821 0.600 -3.258", "H 2.302 0.373 1.548", "H 2.533 -2.498 -0.446", "H 4.424 -1.395 0.604", "H 2.833 -2.591 1.953", "H -0.619 -1.199 -1.505", "H -1.371 -3.537 -0.674", "H -0.136 -3.064 1.337", "H -2.392 -2.227 1.048", "H 1.790 1.427 -1.691", "H -2.839 1.276 0.749", "H -0.186 -0.071 2.867", "H -1.790 1.596 -2.055", "H 0.028 1.918 1.397", "H 1.703 -0.160 -2.214", "H -1.505 0.111 2.012", "H -3.665 0.140 1.440"], "intermediate 4": ["N 0.939 -0.019 -1.507", "Si -0.343 -0.469 -0.238", "N 0.270 -2.307 -0.396", "N -1.900 -0.795 -0.865", "Si -3.402 0.081 -0.774", "N 0.075 -0.437 1.428", "Si -0.659 0.395 2.766", "F 3.023 0.763 -0.068", "Cl -0.652 2.456 -2.894", "O -0.718 1.380 -0.136", "O 1.389 2.594 0.676", "O 2.992 -1.797 0.527", "H 1.823 0.322 -1.024", "H 1.220 -0.784 -2.130", "H 1.273 -2.361 -0.122", "H 3.738 -2.226 0.083", "H -2.036 -1.744 -1.212", "H -3.768 0.424 0.622", "H -3.374 1.339 -1.555", "H -4.439 -0.817 -1.336", "H 0.679 -1.195 1.745", "H -0.303 -0.368 3.987", "H -0.184 1.791 2.929", "H -2.135 0.439 2.627", "H 0.192 -2.706 -1.338", "H 2.109 1.938 0.423", "H 0.080 1.917 0.248", "H 3.096 -0.826 0.336", "H 0.606 0.753 -2.119", "H -0.248 -2.934 0.229", "H -0.884 1.819 -1.034", "H 1.542 3.375 0.122"], "saddle 6": ["N -0.233 1.620 -0.471", "Si 0.248 -0.170 -0.489", "N 1.184 0.206 -2.229", "N 1.741 -0.488 0.298", "Si 3.359 -0.826 -0.217", "N -0.768 -1.279 -1.319", "Si -1.748 -2.537 -0.627", "F -2.882 1.983 -0.597", "Cl 0.903 -0.193 3.557", "O -0.722 -0.408 1.023", "O -2.915 0.563 1.360", "O 0.547 2.598 2.119", "H -1.277 1.767 -0.589", "H 0.008 2.026 0.461", "H 0.524 0.539 -2.942", "H -0.154 3.095 2.568", "H 1.663 -0.539 1.321", "H 4.114 -1.303 0.965", "H 3.381 -1.865 -1.280", "H 4.041 0.372 -0.777", "H -0.661 -1.370 -2.328", "H -2.991 -2.034 0.009", "H -2.135 -3.425 -1.753", "H -1.013 -3.344 0.378", "H 1.914 0.926 -2.176", "H -3.001 1.193 0.515", "H -1.786 0.029 1.196", "H 0.658 1.780 2.658", "H 0.222 2.217 -1.169", "H 1.621 -0.628 -2.638", "H -0.248 -0.381 1.901", "H -3.596 -0.123 1.274"], "intermediate 5": ["N -1.754 0.100 0.440", "Si 0.059 0.343 -0.339", "N 1.942 0.545 -0.978", "N -0.336 1.950 -0.838", "Si 0.533 3.248 -1.588", "N -0.183 -1.008 -1.400", "Si -0.184 -1.068 -3.121", "F 0.089 -2.178 4.221", "Cl -1.918 -3.215 0.491", "O -0.703 0.343 3.406", "O 0.746 0.015 1.147", "O 0.722 -2.627 1.949", "H -1.907 -0.894 0.687", "H -2.496 0.339 -0.224", "H 2.473 1.261 -0.472", "H 2.420 -0.341 -0.784", "H 0.370 -2.402 3.246", "H 1.687 3.698 -0.764", "H -0.412 4.375 -1.765", "H 1.084 2.855 -2.912", "H -0.724 -1.773 -0.973", "H -1.479 -0.664 -3.738", "H 0.110 -2.449 -3.582", "H 0.856 -0.143 -3.639", "H -1.922 0.647 1.291", "H -1.304 2.218 -0.659", "H -0.374 1.044 3.990", "H -0.475 -0.497 3.859", "H 0.213 0.195 1.964", "H 2.077 0.717 -1.980", "H -0.109 -2.911 1.480", "H 0.898 -1.724 1.587"], "saddle 7": ["N 0.260 -1.543 -1.561", "Si -0.671 -0.645 -0.039", "N -1.617 0.142 1.490", "N -2.069 -0.493 -1.036", "Si -3.690 0.096 -0.807", "N 0.537 0.687 -0.047", "Si 0.355 2.014 -1.216", "F 2.221 -2.583 0.283", "Cl 0.668 1.797 3.041", "O 2.858 -0.309 0.031", "O -0.256 -1.895 0.959", "O 3.656 0.915 2.502", "H 0.462 -0.946 -2.370", "H -0.305 -2.322 -1.916", "H -2.131 1.009 1.299", "H -2.278 -0.515 1.918", "H -1.959 -0.845 -1.987", "H -3.686 1.491 -0.295", "H -4.361 0.048 -2.126", "H -4.452 -0.725 0.169", "H 0.596 1.112 0.903", "H 0.343 1.419 -2.571", "H 1.517 2.915 -1.053", "H -0.904 2.752 -0.971", "H 1.150 -1.966 -1.262", "H 2.656 -1.382 0.156", "H 1.793 0.187 -0.078", "H 3.354 -0.181 -0.795", "H 0.616 -2.324 0.775", "H -0.940 0.405 2.230", "H 2.747 1.209 2.734", "H 3.531 0.474 1.640"], "intermediate 6": ["N 0.230 -0.987 -1.262", "Si -0.819 -0.467 0.329", "N -1.772 0.036 1.963", "N -2.213 -0.146 -0.623", "Si -2.590 -0.207 -2.323", "N 0.303 0.979 0.575", "Si -0.284 2.607 0.021", "F 1.724 -2.842 0.138", "Cl 0.725 1.173 3.663", "O 3.807 -1.441 0.611", "O -0.362 -1.835 1.101", "O 2.862 0.835 -0.510", "H 0.521 -0.236 -1.898", "H -0.255 -1.688 -1.833", "H -2.370 0.867 1.901", "H -2.377 -0.734 2.267", "H -3.037 0.127 -0.088", "H -2.444 -1.583 -2.867", "H -3.992 0.242 -2.473", "H -1.689 0.674 -3.107", "H 0.532 1.059 1.605", "H 0.742 3.579 0.441", "H -1.579 2.851 0.683", "H -0.410 2.536 -1.447", "H 1.083 -1.484 -0.944", "H 3.003 -2.029 0.477", "H 1.251 0.839 0.128", "H 3.893 -1.336 1.570", "H 0.454 -2.327 0.755", "H -1.104 0.218 2.737", "H 2.899 0.705 -1.469", "H 3.264 0.014 -0.118"], "saddle 8": ["N 0.841 -1.610 0.877", "Si 0.409 0.177 0.273", "N 1.921 -0.026 -0.883", "N 0.888 0.941 1.726", "Si 1.111 2.641 1.982", "N -1.399 -0.388 0.369", "Si -2.655 0.914 0.428", "F -0.307 -1.133 -1.972", "Cl -1.529 -2.180 2.981", "O -0.043 1.567 -0.564", "O -0.644 1.096 -3.216", "O 0.396 -3.523 -1.328", "H 1.810 -1.682 1.206", "H 0.717 -2.350 0.159", "H 2.256 0.888 -1.202", "H -0.388 -4.068 -1.168", "H 1.137 0.356 2.522", "H 2.064 3.236 1.011", "H -0.150 3.418 1.910", "H 1.676 2.793 3.347", "H -1.512 -0.944 -0.497", "H -3.884 0.238 0.903", "H -2.232 1.936 1.398", "H -2.865 1.443 -0.930", "H 1.598 -0.541 -1.716", "H -0.534 0.159 -2.892", "H -0.222 1.527 -1.532", "H 0.051 -2.666 -1.700", "H 0.238 -1.888 1.679", "H 2.729 -0.528 -0.500", "H -1.560 -1.043 1.171", "H 0.083 1.239 -3.840"], "intermediate 7": ["N 0.347 -1.362 -1.106", "Si -0.609 0.284 -0.580", "N -1.484 1.921 0.031", "N 0.123 0.073 1.106", "Si -0.788 -0.935 2.311", "N -2.132 -0.437 -0.899", "Si -2.669 -1.917 -1.649", "F 2.584 -0.719 0.383", "Cl 0.711 2.964 2.203", "O 2.928 0.615 -1.849", "O 0.307 1.206 -1.577", "O 3.465 1.295 1.916", "H 1.324 -1.311 -0.757", "H 0.404 -1.471 -2.125", "H -0.816 2.551 0.508", "H -1.867 2.441 -0.766", "H 1.107 -0.301 0.975", "H 0.029 -0.962 3.539", "H -2.086 -0.267 2.518", "H -0.938 -2.275 1.711", "H -2.933 0.160 -0.693", "H -2.191 -2.029 -3.051", "H -4.149 -1.900 -1.623", "H -2.162 -3.101 -0.911", "H -0.023 -2.244 -0.735", "H 0.296 1.020 1.535", "H 2.958 0.135 -0.979", "H 3.440 1.426 -1.712", "H 1.251 0.972 -1.787", "H -2.261 1.785 0.688", "H 3.172 0.539 1.355", "H 2.660 1.844 2.020"]}, "run_times": ["search by a learned potential (OrbMol-v2) plus a model of solvation (32 atoms): 991 s on 32 vCPUs (AMD EPYC).", "convergence of saddles, with the descents to their ends, by B3LYP-D4 in C-PCM water, in PySCF, 10 runs (32 atoms): 651 to 2,085 s each on 16 vCPUs (AMD EPYC, Intel Xeon).", "relaxation of the lowest candidates by B3LYP-D4 in C-PCM water, in PySCF, 10 runs (32 atoms): 90 to 992 s each on 16 vCPUs (AMD EPYC, Intel Xeon).", "vibrations by B3LYP-D4 in C-PCM water, in PySCF, 17 runs (32 atoms): 780 to 1,662 s each on 32 vCPUs (AMD EPYC, Intel Xeon).", "def2-TZVPD single points in PySCF, in four functionals in SMD water, and in ωB97M-V also in C-PCM and a vacuum, 19 runs (32 atoms): 664 to 1,702 s each on 8 vCPUs (AMD EPYC, Intel Xeon).", "search by a learned potential (OrbMol-v2) plus a model of solvation, 3 runs (13 to 19 atoms): 185 to 451 s each on 16 vCPUs (AMD EPYC, Intel Xeon).", "relaxation of the lowest candidates by B3LYP-D4 in C-PCM water, in PySCF (19 atoms): 219 s on 8 vCPUs (AMD EPYC).", "vibrations by B3LYP-D4 in C-PCM water, in PySCF, 2 runs (14 to 19 atoms): 147 to 234 s each on 16 vCPUs (AMD EPYC).", "relaxation of the lowest candidates by B3LYP-D4 in C-PCM water, in PySCF, 4 runs (2 to 14 atoms): 12 to 258 s each on 4 vCPUs (AMD EPYC).", "vibrations by B3LYP-D4 in C-PCM water, in PySCF, 3 runs (2 to 13 atoms): 7 to 166 s each on 4 vCPUs (AMD EPYC).", "search by a learned potential (OrbMol-v2) plus a model of solvation, 2 runs (2 to 7 atoms): 11 to 22 s each on 4 vCPUs (AMD EPYC).", "def2-TZVPD single points in PySCF, in four functionals in SMD water, and in ωB97M-V also in C-PCM and a vacuum, 5 runs (2 to 19 atoms): 11 to 300 s each on 4 vCPUs (AMD EPYC)."]}